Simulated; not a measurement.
{"formula": "CsSrCuI4", "space_group": "P2_1/m", "property": "Bader charges", "method": {"name": "r²SCAN+rVV10, with Bader's analysis of the density", "program": "our DFT code", "known_error": "In our tests on over 100 crystals, our DFT code's and VASP's mean charges of an element differed by 0.01 e in the median, and by about 0.3 e at most, in perchlorates, where our DFT code's match a calculation with all the electrons."}, "notes": ["A Bader charge is not an oxidation state: in a salt it's usually smaller, and in an alloy it also counts how the atoms share the space.", "Our own script averages the atoms' charges, and gives any maximum of the density on a bond between two like atoms of a non-metal or metalloid to those atoms.", "The values leave out spin–orbit coupling.", "The remaining notes are on the crystal's structure and ground state.", "r²SCAN binds monovalent Cu in halides too weakly against divalent Cu and the metal, by 0.3 to 0.5 eV for each Cu atom in our tests against measurement. So it makes the real CuCl, CuBr and CuI unstable, and halides with less Cu too stable.", "r²SCAN+rVV10 puts Cu's and Ag's filled d levels too high, so such a compound's gap is typically 1 to 2 eV too narrow, and can close."], "values": {"mean_charges_e": {"Cs": 0.83, "Sr": 1.56, "Cu": 0.34, "I": -0.68}, "mean_basin_volumes_Å3": {"Cs": 40.6, "Sr": 20.9, "Cu": 15.9, "I": 49.6}}, "structure": {"cell": {"a": 7.144, "b": 8.016, "c": 10.205, "beta": 108.86}, "sites": [["Cs", "2e", 0.1811, 0.25, 0.4441], ["Sr", "2e", 0.67, 0.25, 0.9432], ["Cu", "2e", 0.1152, 0.25, 0.8172], ["I", "2e", 0.1447, 0.25, 0.0766], ["I", "2e", 0.7595, 0.25, 0.6411], ["I", "4f", 0.3125, 0.5103, 0.7786]], "relaxed_in": "r²SCAN+rVV10", "starting_structure": "a calculated one from the Alexandria database"}, "ground_state": {"method": "r²SCAN+rVV10", "program": "our DFT code", "energy_above_hull_meV_per_atom": 15, "magnetic_order": "none"}, "run_times": {"this_property": ["Our DFT code, r²SCAN+rVV10 single point with Bader charges (14 atoms, 72 k-points): 16 s on 16 vCPUs (AMD EPYC)."]}}